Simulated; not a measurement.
{"material": "amorphous ZrSiO₄", "defect": "holes trapped by the film itself, singly and as a closed-shell pair", "method": "These results are calculated by density functional theory, in the hybrid HSE06 unless a key names another functional. The film is modelled by 6 periodic cells, with no surface, which were chosen from 8 for a low energy, a wide gap and few dangling bonds. First the learned potential PET-MAD-S 1.6 quenched them from the melt at about 70 K/ps, with springs to keep hot anions from pairing. r²SCAN then aged each by keeping whichever of over 100 local disturbances lowered it, and r²SCAN+rVV10 relaxed it to zero stress. Plain r²SCAN then relaxed its atoms once more. Each site is one cell, with the deepest trap that was found in it at each charge. A pair can lie elsewhere than a single carrier, or switch several bonds, so U needn't be one trap's. Our plane-wave PAW DFT code relaxed each charge at fixed volume and spin, first in r²SCAN (500 eV) from distorted starts and from the neighbouring charges' structures, and then in HSE06 (450 eV) from the best of those, at Γ. Spin–orbit coupling and zero-point motion are left out. Charged cells have Kumagai and Oba's correction, and vertical levels that of Gake et al., both in our own code, with the film's dielectric constants from perturbation theory in r²SCAN, at Γ in one to three of its cells.", "known_error": "In our tests, mostly on vacancies, H and main-group guests in oxides and nitrides, a site's thermodynamic level in HSE06 moved by 0.05 eV in VASP at the same structures (root mean square), by 0.2 in a cell four times as large, and by 0.2 with 60% more starts, which moved a mean of six sites by 0.1. Most hardly moved, and a few by 1 eV or more. Those starts moved HSE06's vertical levels by 0.4 eV, and formation energies in both HSE06 and r²SCAN by 0.2, apart from two sites in Si₃N₄. Where we compared them, HSE06's gaps of such cells lay from about 1.5 eV under measured ones (SiO₂ and AlN) to about 1 over (Nb₂O₅), so whether a level near an edge is in a real film's gap isn't settled.", "check_against_measurements": "In HSE06, eleven vertical levels in amorphous oxides were 0.9 eV from measured absorption, photoemission and detrapping energies (root mean square), which misses our bar of 0.6, though an absorption also has the attraction that these leave out. The error in a change was 1.2 eV, against 2.1 for predicting none. HSE06's thermodynamic levels in two silicate glasses failed against redox potentials in melts: under 80% of pairs were in order, and changes were worse than predicting none. A melt compensates each charge and these cells don't, and the errors follow the defect's charge, by about 1 eV for each unit.", "definitions": "A level is the Fermi level at which two relaxed charges are equal in energy, whatever barrier lies between them. A vertical level keeps the atoms of its first charge, and has no attraction between electron and hole. Each method's edges are its own highest filled and lowest empty levels of the same cell with nothing added. They can be tail states, and they and the film's own traps can lie on the miscoordinated atoms that a fast quench leaves. U is the level at which a charge gains an electron less that at which it loses one. A carrier counts as spread if under about half of it lies in a sphere of 15 atoms' volume. So small a cell can't hold a shallow, hydrogen-like state. A state with no unpaired electron is spin-restricted. Each method has its own state of each charge, which is the lowest that it found, except that one with a spread carrier has to be 0.7 eV lower to count. Charges that weren't tried can be lower, as the film itself can trap further carriers. A bond is any contact within 0.45 Å of the covalent radii's sum that no third atom bridges at over 80°. An atom's spin or share is that in its Voronoi cell.", "charges_tried": ["+2", "+1", "0"], "site": "2 of 6", "the_host_cells_atoms_by_number_of_bonds_in_r2scan": {"O": {"2": 32, "3": 39, "4": 1}, "Si": {"4": 18}, "Zr": {"5": 3, "6": 7, "7": 8}}, "structure_before_relaxing_made_from_the_r2scan_host": {"lattice_angstrom": [[11.028, 0.114, 0.381], [0.112, 11.26, 0.017], [0.367, 0.01, 11.612]], "positions_angstrom": {"O1": [5.9, 6.84, 2.68], "O2": [11.51, 11.15, 10.94], "O3": [-0.08, 6.08, 7.48], "O4": [7.45, 10.49, 5.19], "O5": [1.99, 9.55, 8.91], "O6": [4.42, 2.88, 4.65], "O7": [8.17, 1.47, 6.29], "O8": [6.18, 8.03, 11.2], "O9": [11.1, 9.07, 1.96], "O10": [3.85, 5.33, 5.72], "O11": [1.14, 10.84, 6.61], "O12": [5.14, 4.31, 2.47], "O13": [6.89, -0.25, 10.3], "O14": [5.23, 5.64, 10.82], "O15": [6.33, 10.91, 7.71], "O16": [4.76, 4.67, 8.41], "O17": [9.39, 10.22, 3.48], "O18": [1.28, 6.15, 5.4], "O19": [2.7, 10.31, 11.41], "O20": [9.18, 3.65, 7.45], "O21": [5.06, 1.32, 9.52], "O22": [7.92, 8.37, 1.56], "O23": [2.5, 5.04, 3.43], "O24": [4.96, 10.0, 1.11], "O25": [2.21, 4.19, 0.99], "O26": [0.69, 2.37, -0.25], "O27": [0.73, 9.95, 4.07], "O28": [0.64, 6.53, 1.48], "O29": [8.57, 1.56, 2.5], "O30": [10.12, 5.06, 4.32], "O31": [0.73, 7.97, 10.87], "O32": [3.21, 3.15, 10.12], "O33": [4.71, 0.4, 5.49], "O34": [3.58, 7.67, 10.35], "O35": [8.69, 6.06, 6.06], "O36": [5.48, 9.4, 3.85], "O37": [2.67, 9.38, 2.21], "O38": [9.8, 10.63, 6.08], "O39": [6.49, 1.42, 3.72], "O40": [2.38, 7.22, 7.5], "O41": [5.49, 8.11, 7.44], "O42": [6.31, 1.74, 0.93], "O43": [1.35, 2.84, 3.07], "O44": [0.28, 8.41, 6.22], "O45": [6.96, 8.01, 5.37], "O46": [8.93, 7.3, 3.62], "O47": [3.3, 7.43, 4.28], "O48": [8.22, 8.9, 7.86], "O49": [6.65, 3.68, 10.05], "O50": [3.56, 2.24, 7.54], "O51": [9.72, -0.35, 8.96], "O52": [9.34, 9.4, 11.16], "O53": [7.37, 5.11, 3.98], "O54": [0.77, 3.35, 5.64], "O55": [2.47, 0.75, 9.19], "O56": [6.58, 3.38, 6.86], "O57": [9.16, 0.73, 11.39], "O58": [6.99, 6.0, 8.78], "O59": [2.14, 1.23, 4.93], "O60": [10.07, 3.92, 1.77], "O61": [9.07, 3.21, 11.47], "O62": [11.26, 11.65, 2.22], "O63": [9.76, 5.94, 11.79], "O64": [7.19, 10.71, 2.08], "O65": [4.05, 1.13, 2.92], "O66": [3.71, 9.79, 6.68], "O67": [3.67, 7.16, 1.07], "O68": [7.88, 1.68, 8.68], "O69": [7.44, 4.88, 1.45], "O70": [4.62, 10.0, 9.46], "O71": [3.1, 1.89, 0.81], "O72": [10.48, 1.61, 4.68], "Si73": [2.78, 5.98, 4.74], "Si74": [9.98, 10.76, 10.54], "Si75": [8.7, 5.94, 4.43], "Si76": [4.84, 7.13, 11.24], "Si77": [7.92, 2.66, 7.37], "Si78": [7.03, 1.06, 2.18], "Si79": [4.93, 1.39, 4.27], "Si80": [2.52, 2.94, 11.58], "Si81": [6.42, 5.31, 2.64], "Si82": [0.9, 2.18, 4.51], "Si83": [8.86, 4.54, 0.78], "Si84": [5.93, 5.01, 9.49], "Si85": [1.97, 10.68, 10.0], "Si86": [0.98, 7.07, 6.77], "Si87": [5.77, 11.04, 9.24], "Si88": [3.6, 1.94, 9.15], "Si89": [0.27, 9.91, 5.64], "Si90": [10.96, 10.26, 3.03], "Zr91": [4.66, 3.81, 6.65], "Zr92": [7.49, 2.06, 10.69], "Zr93": [2.79, 0.36, 6.58], "Zr94": [4.33, 8.17, 2.81], "Zr95": [1.81, 8.16, 0.52], "Zr96": [3.41, 11.06, 1.43], "Zr97": [10.44, 4.83, 6.52], "Zr98": [10.13, 1.74, 1.04], "Zr99": [8.72, 0.71, 4.54], "Zr100": [6.85, 9.54, 0.31], "Zr101": [3.47, 3.27, 2.59], "Zr102": [7.64, 8.94, 3.62], "Zr103": [0.59, 4.82, 2.38], "Zr104": [3.64, 8.48, 8.39], "Zr105": [9.83, 7.77, 0.8], "Zr106": [5.68, 9.64, 5.95], "Zr107": [8.45, 10.87, 7.6], "Zr108": [7.38, 7.28, 7.28]}}, "gap_in_hse06_ev": 5.5, "gap_in_r2scan_ev": 4.24, "levels": [{"charges": "+2/+1", "above_valence_edge_in_hse06_ev": 1.64, "below_conduction_edge_in_hse06_ev": 3.86, "above_valence_edge_in_r2scan_ev": 0.58}, {"charges": "+1/0", "above_valence_edge_in_hse06_ev": 0.88, "below_conduction_edge_in_hse06_ev": 4.62, "above_valence_edge_in_r2scan_ev": 0.17}, {"charges": "+2/0", "above_valence_edge_in_hse06_ev": 1.26, "below_conduction_edge_in_hse06_ev": 4.24, "above_valence_edge_in_r2scan_ev": 0.37}], "vertical_levels": [{"from_charge": "+2", "to_charge": "+1", "above_valence_edge_in_hse06_ev": 5.19, "below_conduction_edge_in_hse06_ev": 0.31}, {"from_charge": "+1", "to_charge": "0", "above_valence_edge_in_hse06_ev": 2.7, "below_conduction_edge_in_hse06_ev": 2.79}], "u_by_charge_in_hse06_ev": {"+1": -0.76}, "states_in_hse06": [{"charge": "+2", "unpaired_electrons": 0, "carriers": "bound", "lowest_of_the_charges_tried_at_fermi_levels": "below 1.26 eV", "correction_included_in_hse06_ev": 0.51, "new_bonds_between_anions": ["O28–O31 at 1.42 Å"], "trapped_pairs": [{"what": "two holes, in a new bond", "mainly_on": [{"atom": "O28", "bonds": "O at 1.42, Zr at 2.07, Zr at 2.23 Å"}, {"atom": "O31", "bonds": "O at 1.42, Zr at 2.10, Zr at 2.34 Å"}]}], "other_minima": [{"uncorrected_energy_over_this_in_hse06_ev": 0.12, "unpaired_electrons": 0}], "unpaired_electrons_tried_in_either_method": [0], "starts": {"HSE06": 2, "r²SCAN": 17}, "largest_force_ev_per_angstrom": 0.015, "relaxed_positions_of_atoms_that_moved_over_0.15_angstrom": {"O2": [11.47, 11.34, 10.97], "O5": [1.95, 9.24, 9.79], "O9": [11.26, 9.1, 1.8], "O11": [1.21, 10.69, 6.6], "O14": [5.45, 5.65, 10.88], "O19": [2.75, 10.76, 11.54], "O24": [5.06, 10.38, 0.8], "O28": [0.41, 6.47, 1.42], "O31": [1.13, 6.92, 11.72], "O34": [3.79, 7.62, 10.28], "O35": [8.77, 6.17, 5.97], "O37": [2.86, 9.4, 2.04], "O40": [2.22, 7.45, 7.61], "O44": [0.14, 8.36, 6.14], "O46": [9.0, 7.29, 3.4], "O52": [9.57, 9.3, 11.29], "O55": [2.45, 0.62, 9.04], "O63": [9.64, 6.01, 11.91], "O67": [3.72, 7.29, 0.99], "O71": [3.19, 2.03, 0.93], "Si76": [5.01, 7.14, 11.24], "Si85": [1.95, 10.81, 10.15], "Zr94": [4.27, 8.05, 2.88], "Zr95": [2.12, 8.51, 0.24], "Zr96": [3.57, 11.23, 1.51], "Zr100": [6.88, 9.7, 0.29], "Zr103": [0.57, 4.65, 2.41], "Zr105": [9.66, 7.74, 1.15]}}, {"charge": "+1", "unpaired_electrons": 1, "carriers": "bound", "correction_included_in_hse06_ev": 0.14, "atoms_with_most_spin": [{"atom": "O4", "spin": 0.52, "bonds": "Zr at 2.11, Zr at 2.23, Zr at 2.30, Zr at 2.72 Å"}, {"atom": "O45", "spin": 0.47, "bonds": "Zr at 2.12, Zr at 2.17, Zr at 2.19 Å"}], "other_minima": [{"uncorrected_energy_over_this_in_hse06_ev": 0.19, "unpaired_electrons": 1}], "unpaired_electrons_tried_in_either_method": [1], "starts": {"HSE06": 6, "r²SCAN": 9}, "largest_force_ev_per_angstrom": 0.031, "relaxed_positions_of_atoms_that_moved_over_0.15_angstrom": {"O45": [7.27, 8.37, 5.47], "O48": [8.24, 8.93, 8.06]}}, {"charge": "0", "unpaired_electrons": 0, "lowest_of_the_charges_tried_at_fermi_levels": "above 1.26 eV", "unpaired_electrons_tried_in_either_method": [0], "starts": {"HSE06": 2, "r²SCAN": 4}, "largest_force_ev_per_angstrom": 0.024}]}